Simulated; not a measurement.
{"formula": "MgHgCd2S4", "space_group": "I-42m", "property": "spin–orbit splittings at the band edges", "method": {"name": "r²SCAN with spin–orbit coupling", "program": "dft", "known_error": "In our tests on 11 semiconductors with no atom heavier than tellurium, r²SCAN's split-off energies were typically 5% under the measured ones (in Carrier and Wei, arXiv:cond-mat/0403409), while its gaps are usually too narrow, and its spin splittings have had only one test against measurement (Sakano et al., arXiv:1205.3005)."}, "notes": ["The bands, and so the gap, were made self-consistent with spin–orbit coupling, with no atom moved.", "The remaining notes are on the crystal's structure and ground state.", "The gap in r²SCAN+rVV10 is typically 20 to 30% too narrow, by our tests."], "structure": {"cell": {"a": 5.8, "c": 11.644}, "sites": [["Mg", "2a", 0, 0, 0], ["Hg", "2b", 0, 0, 0.5], ["Cd", "4d", 0, 0.5, 0.25], ["S", "8i", 0.2409, 0.2409, 0.1227]], "relaxed_in": "r²SCAN+rVV10", "starting_structure": "a calculated one from the Alexandria database"}, "values": {"r²SCAN_gap_without_the_coupling_eV": 1.65, "r²SCAN_gap_with_the_coupling_eV": 1.64, "valence_top_at": "Γ", "conduction_bottom_at": "Γ", "valence_spin_splitting_meV": 0, "valence_spin_splitting_coefficient_α_eV_Å": "under 0.05", "conduction_spin_splitting_meV": 0, "conduction_spin_splitting_coefficient_α_eV_Å": "under 0.05"}, "ground_state": {"method": "r²SCAN+rVV10", "program": "dft", "energy_above_hull_meV_per_atom": 29, "magnetic_order": "none"}, "notes_on_the_results": {"notes": ["Without the coupling, the valence edge at Γ has three levels within 28 meV. With it, the second pair of levels there lies 27 meV lower than the first, and the third 39 meV lower. The closest fit to one threefold level has a split-off energy of 21 meV. That doesn't count as a value, since unrelated levels can fit so small an energy by chance.", "Without the coupling, the conduction edge isn't a threefold level that lies clear of the other bands, so it gets no split-off energy.", "Spins at the valence edge: the band's two branches lie within 1 meV of each other. Near Γ they have no splitting that is linear in k, or one with a coefficient under 0.05 eV Å.", "Spins at the conduction edge: the band's two branches lie within 1 meV of each other. Near Γ they have no splitting that is linear in k, or one with a coefficient under 0.05 eV Å."]}, "run_times": {"this_property": ["r²SCAN single point, 2 runs (8 atoms): 4 s (75 k-points) and 7 s (200 k-points) on 4 vCPUs (AMD EPYC).", "r²SCAN single point with band energies, 2 runs (8 atoms, 75 k-points): 6 s (bands at 3 k-points) and 9 s (bands at 49 k-points) on 4 vCPUs (AMD EPYC).", "r²SCAN+SOC single point with band energies (8 atoms, 75 k-points, with a search for the band edges): 54 s on 16 vCPUs (Intel Xeon).", "Together these used 16 vCPU-minutes."]}}